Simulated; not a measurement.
{"material": "Nb₅Sb₄ on Si(111)", "family": "metallic compounds on silicon and germanium", "design": {"semiconductor": "Si", "face": "(111)", "contact": "Nb5Sb4"}, "name": "Nb₅Sb₄ on Si(111)", "semiconductor": "Si", "semiconductor_face": "(111)", "contact": "Nb5Sb4", "contact_structure": "relaxed from COD 1538078", "contact_space_group": "I4/m", "spin": "none, so any magnetic order is left out", "terminating_element": null, "segregated_element": null, "method": "Periodic cells of alternating semiconductor and contact, each with two interfaces and its own orientation of the contact, which takes the strain. The learned potential PET-MAD chose each cell's endings and arrangement. Our DFT code then relaxed all but the semiconductor's middle in r²SCAN (PAW, 480 eV). A barrier joins r²SCAN's Fermi level to the bulk's HSE06 band edges through the electrostatic potential in that middle, with spin–orbit coupling in the valence edge. It and the interface energy are means of the cell's two interfaces. The interface energy is against the bulk semiconductor and the strained contact, whose strain energy is the learned potential's, at the chemical potentials given, which are in the middle of any range that is left free, and against the pure element for any added atoms. That with no reservoir has each cell at the potentials that favour it least, of those that the two crystals allow. A relaxation has settled once its forces are under 0.12 eV/Å and the next step promises under 0.03 eV, or once they are under 0.35 eV/Å and two steps have gained under 0.03 eV.", "check_against_measurements": {"summary": "This method failed its comparison with measurements on such contacts. Against published barriers of 12 compound contacts on Si and Ge, half of them sputtered nitrides and most with one reading, it was 0.30 eV off (root mean square). The difference between two contacts was 0.36 eV off, which is worse than the 0.26 eV of predicting none, and had the right sign in only 7 of 18 pairs that differ by 0.2 eV or more. Three of the nitrides, including the worst miss, had an amorphous layer at the interface, which the calculation lacks, but it fails without them too. SiGe and interface energies are unchecked. So these values are this method's, and aren't known to be a real contact's.", "properties": {}}, "notes": ["every interface is clean and at 0 K; the search lets the outer 3 to 4 Å of each crystal mix, which for a reactive metal can take up most or all of the contact, as that may be only 11 Å thick", "the search is short and can miss the lowest arrangement, and the barriers have no image lowering or band bending", "the k-mesh is shifted to leave out the zone's centre, so states at a band's very edge aren't sampled; a negative barrier means that the Fermi level lies in the band, and its size is rough", "VASP supplied the band edges' small steps from the k-mesh to the true extrema, and the spin–orbit shift"], "caution": "Some of these results are doubtful; see the notes after them.", "electron_barrier_eV": 0.34, "hole_barrier_eV": 0.78, "hse06_band_gap_eV": 1.12, "interface_energy_J_per_m2": 0.61, "interface_energy_with_no_reservoir_J_per_m2": 0.97, "values_are": "means over the cells", "cells_without_a_result": 0, "barrier_standard_error_eV": 0.12, "barrier_standard_error_is": "from the difference between a cell's two interfaces", "chemical_potentials_against_the_elements_eV": {"Si": 0.0, "Nb": -0.33, "Sb": -0.41}, "cells": [{"contact_face": "(110)", "contact_strains_percent": [2.1, -4.6], "area_angstrom2": 102.5, "formula": "Nb56Sb32Si124", "electron_barrier_eV": 0.32, "hole_barrier_eV": 0.8, "interface_energy_J_per_m2": 0.58, "rough_electron_barriers_at_the_semiconductors_upper_and_lower_faces_from_the_field_in_its_middle_eV": [0.16, 0.48], "k_mesh": [4, 2, 1], "largest_force_eV_per_angstrom": 0.07, "relaxation_settled": true, "thickest_mixed_layer_angstrom": 1.6, "contact_atoms": 88, "contact_atoms_over_3.6_angstrom_from_the_semiconductors": 60, "structure_from_the_learned_potential": {"lattice_angstrom": [[-7.693, 0.0, 0.0], [3.846, -13.324, 0.0], [2.251, -2.804, 40.822]], "species": ["Sb", "Sb", "Sb", "Sb", "Nb", "Nb", "Nb", "Nb", "Sb", "Sb", "Sb", "Sb", "Nb", "Nb", "Nb", "Nb", "Nb", "Nb", "Nb", "Nb", "Nb", "Nb", "Nb", "Nb", "Si", "Si", "Si", "Si", "Si", "Si", "Si", "Si", "Si", "Si", "Si", "Si", "Nb", "Si", "Si", "Nb", "Si", "Si", "Si", "Si", "Si", "Si", "Si", "Si", "Si", "Si", "Si", "Si", "Si", "Si", "Si", "Si", "Si", "Si", "Si", "Si", "Si", "Si", "Si", "Si", "Si", "Si", "Si", "Si", "Si", "Si", "Si", "Si", "Si", "Si", "Si", "Si", "Si", "Si", "Si", "Si", "Si", "Si", "Si", "Si", "Si", "Si", "Si", "Si", "Si", "Si", "Si", "Si", "Si", "Si", "Si", "Si", "Si", "Si", "Si", "Si", "Si", "Si", "Si", "Si", "Si", "Si", "Si", "Si", "Si", "Si", "Si", "Si", "Si", "Si", "Si", "Si", "Si", "Si", "Si", "Si", "Si", "Si", "Si", "Si", "Si", "Si", "Si", "Si", "Si", "Si", "Si", "Si", "Si", "Si", "Si", "Si", "Si", "Nb", "Si", "Nb", "Si", "Si", "Si", "Si", "Si", "Si", "Si", "Si", "Si", "Si", "Si", "Si", "Nb", "Nb", "Nb", "Nb", "Nb", "Nb", "Nb", "Nb", "Nb", "Nb", "Nb", "Nb", "Sb", "Sb", "Sb", "Sb", "Nb", "Nb", "Nb", "Nb", "Sb", "Sb", "Sb", "Sb", "Sb", "Sb", "Sb", "Sb", "Nb", "Nb", "Nb", "Nb", "Sb", "Sb", "Sb", "Sb", "Nb", "Nb", "Nb", "Nb", "Nb", "Nb", "Nb", "Nb", "Nb", "Nb", "Nb", "Nb", "Sb", "Sb", "Sb", "Sb", "Nb", "Nb", "Nb", "Nb", "Sb", "Sb", "Sb", "Sb"], "cartesian_positions_angstrom": [[-0.934, -0.14, -15.921], [0.036, -3.521, -15.853], [1.98, -10.117, -15.856], [0.989, -6.835, -15.802], [-5.965, -1.281, -15.687], [-3.07, -11.224, -15.676], [-5.009, -4.616, -15.594], [-4.038, -7.907, -15.577], [-0.552, -12.398, -15.052], [-1.565, -9.047, -14.913], [-3.492, -2.459, -14.876], [-2.574, -5.75, -14.787], [-1.01, -1.903, -13.779], [1.865, -11.91, -13.724], [-0.114, -5.28, -13.671], [0.893, -8.65, -13.648], [-3.049, -12.994, -13.496], [-5.93, -3.127, -13.292], [-4.009, -9.636, -13.241], [-5.018, -6.379, -13.179], [-4.229, -0.783, -12.729], [-1.141, -10.819, -12.712], [-2.152, -7.529, -12.49], [-3.236, -4.226, -12.419], [-1.676, -0.313, -11.891], [-0.65, -3.512, -11.854], [0.344, -6.988, -11.831], [1.305, -10.445, -11.742], [-6.91, -1.473, -11.671], [-4.014, -11.48, -11.584], [1.333, -4.89, -11.341], [2.396, -8.235, -11.338], [-1.718, -12.652, -11.086], [-2.432, -9.56, -10.863], [-3.701, -6.281, -10.79], [-4.842, -2.852, -10.762], [-1.142, -5.537, -10.402], [-3.448, -0.851, -10.298], [-2.365, -3.02, -10.278], [0.046, -8.881, -10.201], [-3.846, -13.271, -10.129], [1.809, -9.965, -8.416], [-2.045, -9.942, -8.43], [-5.655, -3.293, -8.421], [-3.864, -6.636, -8.394], [0.083, -6.7, -8.36], [-3.812, -0.064, -8.15], [-1.876, -3.448, -8.069], [-0.049, 0.0, -7.885], [-3.952, -8.856, -7.544], [-5.736, -5.512, -7.522], [-1.9, -12.161, -7.49], [-0.084, -8.896, -7.461], [-1.899, -5.705, -7.462], [0.082, -2.291, -7.46], [1.856, -12.122, -7.426], [-3.818, -2.28, -7.375], [0.0, -2.221, -5.104], [1.923, -12.214, -5.104], [0.0, -8.883, -5.104], [-3.846, -2.221, -5.104], [-1.923, -12.214, -5.104], [-3.846, -8.883, -5.104], [-5.77, -5.552, -5.104], [-1.923, -5.552, -5.104], [-5.77, -1.11, -4.318], [-3.846, -11.104, -4.318], [1.923, -7.773, -4.318], [-1.923, -1.11, -4.318], [0.0, -11.104, -4.318], [-1.923, -7.773, -4.318], [-3.846, -4.442, -4.318], [0.0, -4.442, -4.318], [-5.77, -1.11, -1.963], [-3.846, -11.104, -1.963], [1.923, -7.773, -1.963], [-1.923, -1.11, -1.963], [0.0, -11.104, -1.963], [-1.923, -7.773, -1.963], [-3.846, -4.442, -1.963], [0.0, -4.442, -1.963], [-3.846, 0.0, -1.178], [-1.923, -9.993, -1.178], [-3.846, -6.662, -1.178], [0.0, 0.0, -1.178], [1.923, -9.993, -1.178], [0.0, -6.662, -1.178], [-1.923, -3.331, -1.178], [-5.77, -3.331, -1.178], [-3.846, 0.0, 1.178], [-1.923, -9.993, 1.178], [-3.846, -6.662, 1.178], [0.0, 0.0, 1.178], [1.923, -9.993, 1.178], [0.0, -6.662, 1.178], [-1.923, -3.331, 1.178], [-5.77, -3.331, 1.178], [1.923, -12.214, 1.963], [0.0, -8.883, 1.963], [-1.923, -5.552, 1.963], [-1.923, -12.214, 1.963], [-3.846, -8.883, 1.963], [-5.77, -5.552, 1.963], [0.0, -2.221, 1.963], [-3.846, -2.221, 1.963], [1.923, -12.214, 4.318], [0.0, -8.883, 4.318], [-1.923, -5.552, 4.318], [-1.923, -12.214, 4.318], [-3.846, -8.883, 4.318], [-5.77, -5.552, 4.318], [0.0, -2.221, 4.318], [-3.846, -2.221, 4.318], [-3.846, -11.104, 5.104], [1.923, -7.773, 5.104], [0.0, -4.442, 5.104], [0.0, -11.104, 5.104], [-1.923, -7.773, 5.104], [-3.846, -4.442, 5.104], [-5.77, -1.11, 5.104], [-1.923, -1.11, 5.104], [1.835, -7.78, 7.411], [-5.727, -1.082, 7.405], [-3.89, -11.089, 7.418], [0.056, -4.48, 7.458], [-1.879, -1.098, 7.501], [-0.076, -11.207, 7.506], [-3.77, -4.398, 7.5], [-1.993, -7.814, 7.544], [1.82, -10.012, 8.127], [-3.773, -13.277, 8.183], [-5.726, -3.272, 8.202], [-3.977, -6.615, 8.228], [-0.049, -6.686, 8.26], [-1.775, -3.301, 8.336], [-1.977, -10.084, 8.347], [-3.834, -0.105, 8.378], [-3.978, -8.9, 9.739], [-3.485, -12.928, 10.451], [-3.489, -3.928, 10.448], [-5.914, -2.761, 10.479], [-0.622, -3.273, 10.509], [-4.777, -6.253, 10.491], [1.525, -9.981, 10.527], [0.437, -6.737, 10.551], [-2.336, -10.766, 10.684], [-4.272, -0.614, 10.723], [-2.57, -7.392, 11.113], [-0.413, -8.85, 11.233], [-1.439, -5.316, 11.267], [-2.224, -1.774, 11.335], [0.717, -11.937, 11.364], [1.204, -4.755, 12.063], [3.173, -11.306, 12.127], [0.273, -1.445, 12.161], [2.273, -8.065, 12.168], [-1.626, -12.461, 12.577], [-4.531, -2.45, 12.711], [-2.586, -9.219, 12.821], [-3.61, -5.755, 12.832], [-0.764, -6.98, 13.135], [-1.741, -3.579, 13.148], [-2.702, -0.227, 13.235], [0.247, -10.248, 13.268], [3.626, -13.095, 14.374], [0.713, -3.153, 14.427], [1.658, -6.449, 14.458], [2.657, -9.79, 14.504], [-5.441, -0.94, 15.015], [-4.498, -4.251, 15.073], [-2.536, -10.95, 15.079], [-3.518, -7.593, 15.114], [-1.838, -5.375, 15.292], [-2.796, -2.05, 15.318], [-0.881, -8.708, 15.345], [0.076, -12.05, 15.358], [-4.819, -7.94, 17.552], [-3.854, -11.269, 17.535], [-6.736, -1.282, 17.504], [-5.77, -4.614, 17.546], [-2.181, -9.041, 17.804], [-1.225, -12.374, 17.799], [-4.099, -2.38, 17.78], [-3.13, -5.715, 17.78], [0.324, -10.171, 18.417], [-2.561, -0.176, 18.41], [-1.591, -3.516, 18.405], [-0.631, -6.846, 18.417], [-4.897, -9.74, 19.657], [-3.933, -13.068, 19.641], [-6.819, -3.067, 19.645], [-5.857, -6.41, 19.657], [-2.167, -10.821, 20.161], [-5.05, -0.828, 20.135], [-4.081, -4.167, 20.136], [-3.124, -7.497, 20.161], [-0.394, -8.589, 20.644], [0.566, -11.906, 20.63], [-2.307, -1.926, 20.615], [-1.347, -5.266, 20.63], [2.086, -8.155, 21.871], [3.045, -11.482, 21.869], [0.159, -1.479, 21.861], [1.128, -4.819, 21.858], [-3.113, -9.286, 22.545], [-2.138, -12.608, 22.503], [-5.016, -2.615, 22.47], [-4.062, -5.956, 22.513], [-0.471, -10.378, 22.778], [-3.34, -0.385, 22.726], [-2.379, -3.722, 22.726], [-1.431, -7.056, 22.77]]}, "structure_relaxed_in_r2scan": {"lattice_angstrom": [[-7.693, 0.0, 0.0], [3.846, -13.324, 0.0], [2.301, -2.777, 40.811]], "species": ["Sb", "Sb", "Sb", "Sb", "Nb", "Nb", "Nb", "Nb", "Sb", "Sb", "Sb", "Sb", "Nb", "Nb", "Nb", "Nb", "Nb", "Nb", "Nb", "Nb", "Nb", "Nb", "Nb", "Nb", "Si", "Si", "Si", "Si", "Si", "Si", "Si", "Si", "Si", "Si", "Si", "Si", "Nb", "Si", "Si", "Nb", "Si", "Si", "Si", "Si", "Si", "Si", "Si", "Si", "Si", "Si", "Si", "Si", "Si", "Si", "Si", "Si", "Si", "Si", "Si", "Si", "Si", "Si", "Si", "Si", "Si", "Si", "Si", "Si", "Si", "Si", "Si", "Si", "Si", "Si", "Si", "Si", "Si", "Si", "Si", "Si", "Si", "Si", "Si", "Si", "Si", "Si", "Si", "Si", "Si", "Si", "Si", "Si", "Si", "Si", "Si", "Si", "Si", "Si", "Si", "Si", "Si", "Si", "Si", "Si", "Si", "Si", "Si", "Si", "Si", "Si", "Si", "Si", "Si", "Si", "Si", "Si", "Si", "Si", "Si", "Si", "Si", "Si", "Si", "Si", "Si", "Si", "Si", "Si", "Si", "Si", "Si", "Si", "Si", "Si", "Si", "Si", "Si", "Nb", "Si", "Nb", "Si", "Si", "Si", "Si", "Si", "Si", "Si", "Si", "Si", "Si", "Si", "Si", "Nb", "Nb", "Nb", "Nb", "Nb", "Nb", "Nb", "Nb", "Nb", "Nb", "Nb", "Nb", "Sb", "Sb", "Sb", "Sb", "Nb", "Nb", "Nb", "Nb", "Sb", "Sb", "Sb", "Sb", "Sb", "Sb", "Sb", "Sb", "Nb", "Nb", "Nb", "Nb", "Sb", "Sb", "Sb", "Sb", "Nb", "Nb", "Nb", "Nb", "Nb", "Nb", "Nb", "Nb", "Nb", "Nb", "Nb", "Nb", "Sb", "Sb", "Sb", "Sb", "Nb", "Nb", "Nb", "Nb", "Sb", "Sb", "Sb", "Sb"], "cartesian_positions_angstrom": [[-0.874, -0.142, -15.897], [0.09, -3.51, -15.826], [2.042, -10.118, -15.832], [1.054, -6.829, -15.772], [-5.921, -1.269, -15.69], [-3.013, -11.227, -15.688], [-4.971, -4.603, -15.574], [-3.988, -7.913, -15.578], [-0.499, -12.399, -15.032], [-1.492, -9.046, -14.962], [-3.446, -2.444, -14.878], [-2.512, -5.744, -14.86], [-0.963, -1.903, -13.757], [1.95, -11.935, -13.732], [-0.073, -5.278, -13.659], [0.966, -8.662, -13.643], [-2.993, -13.0, -13.499], [-5.884, -3.127, -13.313], [-3.929, -9.625, -13.266], [-4.95, -6.39, -13.186], [-4.231, -0.791, -12.698], [-1.144, -10.791, -12.749], [-2.038, -7.48, -12.54], [-3.205, -4.242, -12.451], [-1.658, -0.319, -11.866], [-0.625, -3.504, -11.828], [0.461, -7.002, -11.83], [1.306, -10.542, -11.753], [-6.892, -1.481, -11.655], [-3.955, -11.471, -11.62], [1.396, -4.886, -11.348], [2.455, -8.318, -11.331], [-1.625, -12.593, -11.026], [-2.381, -9.531, -10.865], [-3.683, -6.338, -10.819], [-4.875, -2.868, -10.79], [-1.083, -5.601, -10.479], [-3.372, -0.907, -10.294], [-2.398, -3.088, -10.286], [0.124, -8.911, -10.294], [-3.77, -13.221, -10.158], [1.829, -9.985, -8.417], [-2.048, -9.946, -8.439], [-5.673, -3.297, -8.426], [-3.867, -6.64, -8.41], [0.071, -6.713, -8.356], [-3.816, -0.066, -8.167], [-1.888, -3.454, -8.074], [-0.063, -0.004, -7.91], [-3.954, -8.863, -7.538], [-5.756, -5.518, -7.531], [-1.912, -12.175, -7.496], [-0.045, -8.916, -7.469], [-1.896, -5.708, -7.446], [0.066, -2.29, -7.468], [1.85, -12.126, -7.43], [-3.83, -2.278, -7.376], [0.0, -2.221, -5.104], [1.923, -12.214, -5.104], [0.0, -8.883, -5.104], [-3.846, -2.221, -5.104], [-1.923, -12.214, -5.104], [-3.846, -8.883, -5.104], [-5.77, -5.552, -5.104], [-1.923, -5.552, -5.104], [-5.77, -1.11, -4.318], [-3.846, -11.104, -4.318], [1.923, -7.773, -4.318], [-1.923, -1.11, -4.318], [0.0, -11.104, -4.318], [-1.923, -7.773, -4.318], [-3.846, -4.442, -4.318], [0.0, -4.442, -4.318], [-5.77, -1.11, -1.963], [-3.846, -11.104, -1.963], [1.923, -7.773, -1.963], [-1.923, -1.11, -1.963], [0.0, -11.104, -1.963], [-1.923, -7.773, -1.963], [-3.846, -4.442, -1.963], [0.0, -4.442, -1.963], [-3.846, 0.0, -1.178], [-1.923, -9.993, -1.178], [-3.846, -6.662, -1.178], [0.0, 0.0, -1.178], [1.923, -9.993, -1.178], [0.0, -6.662, -1.178], [-1.923, -3.331, -1.178], [-5.77, -3.331, -1.178], [-3.846, 0.0, 1.178], [-1.923, -9.993, 1.178], [-3.846, -6.662, 1.178], [0.0, 0.0, 1.178], [1.923, -9.993, 1.178], [0.0, -6.662, 1.178], [-1.923, -3.331, 1.178], [-5.77, -3.331, 1.178], [1.923, -12.214, 1.963], [0.0, -8.883, 1.963], [-1.923, -5.552, 1.963], [-1.923, -12.214, 1.963], [-3.846, -8.883, 1.963], [-5.77, -5.552, 1.963], [0.0, -2.221, 1.963], [-3.846, -2.221, 1.963], [1.923, -12.214, 4.318], [0.0, -8.883, 4.318], [-1.923, -5.552, 4.318], [-1.923, -12.214, 4.318], [-3.846, -8.883, 4.318], [-5.77, -5.552, 4.318], [0.0, -2.221, 4.318], [-3.846, -2.221, 4.318], [-3.846, -11.104, 5.104], [1.923, -7.773, 5.104], [0.0, -4.442, 5.104], [0.0, -11.104, 5.104], [-1.923, -7.773, 5.104], [-3.846, -4.442, 5.104], [-5.77, -1.11, 5.104], [-1.923, -1.11, 5.104], [1.859, -7.78, 7.429], [-5.746, -1.076, 7.394], [-3.908, -11.075, 7.43], [0.074, -4.49, 7.458], [-1.898, -1.094, 7.512], [-0.103, -11.214, 7.508], [-3.749, -4.394, 7.48], [-1.978, -7.796, 7.56], [1.781, -10.018, 8.173], [-3.792, -13.268, 8.198], [-5.714, -3.262, 8.196], [-3.943, -6.589, 8.274], [-0.026, -6.698, 8.302], [-1.762, -3.302, 8.312], [-1.995, -10.057, 8.358], [-3.863, -0.114, 8.41], [-4.099, -8.898, 9.81], [-3.447, -12.914, 10.459], [-3.458, -3.944, 10.426], [-5.938, -2.774, 10.472], [-0.641, -3.303, 10.538], [-4.81, -6.208, 10.516], [1.444, -9.992, 10.58], [0.466, -6.787, 10.603], [-2.35, -10.703, 10.683], [-4.3, -0.604, 10.756], [-2.634, -7.393, 11.135], [-0.495, -8.903, 11.24], [-1.426, -5.342, 11.274], [-2.235, -1.76, 11.29], [0.712, -11.969, 11.359], [1.202, -4.774, 12.064], [3.186, -11.308, 12.151], [0.257, -1.448, 12.158], [2.344, -8.077, 12.182], [-1.625, -12.444, 12.602], [-4.539, -2.471, 12.695], [-2.602, -9.232, 12.833], [-3.606, -5.736, 12.843], [-0.765, -6.993, 13.111], [-1.756, -3.578, 13.15], [-2.72, -0.26, 13.218], [0.269, -10.265, 13.272], [3.596, -13.107, 14.391], [0.698, -3.158, 14.429], [1.655, -6.459, 14.46], [2.652, -9.791, 14.536], [-5.475, -0.951, 15.013], [-4.507, -4.279, 15.066], [-2.545, -10.961, 15.074], [-3.51, -7.616, 15.128], [-1.848, -5.384, 15.281], [-2.835, -2.065, 15.31], [-0.879, -8.722, 15.325], [0.066, -12.08, 15.338], [-4.784, -7.928, 17.579], [-3.814, -11.254, 17.566], [-6.697, -1.268, 17.537], [-5.733, -4.6, 17.571], [-2.146, -9.022, 17.802], [-1.187, -12.361, 17.806], [-4.063, -2.37, 17.811], [-3.099, -5.707, 17.796], [0.368, -10.165, 18.385], [-2.51, -0.172, 18.369], [-1.54, -3.516, 18.373], [-0.586, -6.839, 18.388], [-4.87, -9.736, 19.686], [-3.907, -13.066, 19.666], [-6.789, -3.066, 19.667], [-5.827, -6.411, 19.681], [-2.127, -10.818, 20.148], [-5.006, -0.825, 20.126], [-4.04, -4.165, 20.134], [-3.086, -7.493, 20.152], [-0.348, -8.578, 20.612], [0.618, -11.897, 20.592], [-2.256, -1.917, 20.577], [-1.303, -5.255, 20.603], [2.109, -8.141, 21.907], [3.071, -11.477, 21.9], [0.192, -1.472, 21.88], [1.156, -4.809, 21.885], [-3.081, -9.288, 22.507], [-2.097, -12.612, 22.472], [-4.971, -2.616, 22.459], [-4.025, -5.943, 22.502], [-0.434, -10.381, 22.73], [-3.292, -0.386, 22.684], [-2.332, -3.717, 22.696], [-1.399, -7.058, 22.734]]}}, {"contact_face": "(110)", "contact_strains_percent": [3.2, -5.7], "area_angstrom2": 76.9, "formula": "Nb42Sb24Si93", "electron_barrier_eV": 0.38, "hole_barrier_eV": 0.74, "interface_energy_J_per_m2": 0.55, "rough_electron_barriers_at_the_semiconductors_upper_and_lower_faces_from_the_field_in_its_middle_eV": [0.68, 0.08], "depth_of_the_deepest_atom_whose_bonding_differs_from_the_bulks_angstrom": 3.9, "k_mesh": [4, 4, 1], "largest_force_eV_per_angstrom": 0.089, "relaxation_settled": true, "thickest_mixed_layer_angstrom": 1.4, "contact_atoms": 66, "contact_atoms_over_3.6_angstrom_from_the_semiconductors": 45, "structure_from_the_learned_potential": {"lattice_angstrom": [[-7.693, 0.0, 0.0], [1.923, -9.993, 0.0], [-1.399, 2.051, 40.596]], "species": ["Sb", "Sb", "Sb", "Nb", "Nb", "Nb", "Sb", "Sb", "Sb", "Nb", "Nb", "Nb", "Nb", "Nb", "Nb", "Nb", "Nb", "Nb", "Si", "Si", "Si", "Si", "Si", "Si", "Si", "Si", "Si", "Si", "Nb", "Nb", "Si", "Si", "Si", "Si", "Si", "Si", "Si", "Si", "Si", "Si", "Si", "Si", "Si", "Si", "Si", "Si", "Si", "Si", "Si", "Si", "Si", "Si", "Si", "Si", "Si", "Si", "Si", "Si", "Si", "Si", "Si", "Si", "Si", "Si", "Si", "Si", "Si", "Si", "Si", "Si", "Si", "Si", "Si", "Si", "Si", "Si", "Si", "Si", "Si", "Si", "Si", "Si", "Si", "Si", "Si", "Si", "Si", "Si", "Si", "Si", "Si", "Si", "Si", "Si", "Si", "Si", "Si", "Si", "Si", "Si", "Si", "Si", "Si", "Si", "Si", "Si", "Si", "Si", "Nb", "Si", "Si", "Si", "Si", "Si", "Nb", "Nb", "Nb", "Nb", "Nb", "Nb", "Nb", "Nb", "Nb", "Sb", "Sb", "Sb", "Nb", "Nb", "Nb", "Sb", "Sb", "Sb", "Sb", "Sb", "Sb", "Nb", "Nb", "Nb", "Sb", "Sb", "Sb", "Nb", "Nb", "Nb", "Nb", "Nb", "Nb", "Nb", "Nb", "Nb", "Sb", "Sb", "Sb", "Nb", "Nb", "Nb", "Sb", "Sb", "Sb"], "cartesian_positions_angstrom": [[-2.335, -5.501, -15.322], [-1.674, -8.819, -15.316], [-2.94, -2.202, -15.233], [-4.208, -7.668, -15.137], [-5.5, -1.013, -15.093], [-4.865, -4.307, -15.1], [1.085, -6.443, -14.497], [1.692, -9.773, -14.483], [0.42, -3.146, -14.419], [-1.31, -6.902, -13.183], [-0.721, -10.268, -13.156], [-1.993, -3.814, -13.001], [-4.077, -5.933, -12.869], [-3.472, -9.312, -12.859], [-4.718, -2.514, -12.743], [0.95, -4.835, -12.101], [-6.0, -8.097, -12.128], [0.112, -1.502, -12.13], [-1.439, -8.505, -11.31], [-2.375, -1.925, -11.273], [-3.897, -4.119, -11.023], [-4.39, -0.661, -10.811], [-3.612, -7.663, -10.957], [0.112, -6.905, -10.589], [-0.731, -3.532, -10.624], [-6.054, -2.815, -10.47], [-5.255, -6.077, -10.412], [-4.899, -9.773, -10.44], [-2.107, -5.691, -10.176], [0.22, -9.809, -10.074], [-3.853, -0.055, -8.38], [-1.869, -3.329, -8.392], [-3.963, -6.612, -8.334], [-0.064, -6.631, -8.208], [-5.75, -3.24, -8.196], [-5.662, -9.982, -8.141], [-5.832, -5.479, -7.458], [-3.784, -2.219, -7.472], [-1.993, -5.504, -7.46], [-0.002, -8.861, -7.478], [-3.77, -8.813, -7.474], [0.001, -2.226, -7.424], [0.0, -2.221, -5.104], [0.0, -8.883, -5.104], [-3.846, -2.221, -5.104], [-3.846, -8.883, -5.104], [-5.77, -5.552, -5.104], [-1.923, -5.552, -5.104], [-5.77, -1.11, -4.318], [-5.77, -7.773, -4.318], [-1.923, -1.11, -4.318], [-1.923, -7.773, -4.318], [-3.846, -4.442, -4.318], [0.0, -4.442, -4.318], [-5.77, -1.11, -1.963], [-5.77, -7.773, -1.963], [-1.923, -1.11, -1.963], [-1.923, -7.773, -1.963], [-3.846, -4.442, -1.963], [0.0, -4.442, -1.963], [-3.846, 0.0, -1.178], [-3.846, -6.662, -1.178], [0.0, 0.0, -1.178], [0.0, -6.662, -1.178], [-1.923, -3.331, -1.178], [-5.77, -3.331, -1.178], [-3.846, 0.0, 1.178], [-3.846, -6.662, 1.178], [0.0, 0.0, 1.178], [0.0, -6.662, 1.178], [-1.923, -3.331, 1.178], [-5.77, -3.331, 1.178], [0.0, -8.883, 1.963], [-1.923, -5.552, 1.963], [-3.846, -8.883, 1.963], [-5.77, -5.552, 1.963], [0.0, -2.221, 1.963], [-3.846, -2.221, 1.963], [0.0, -8.883, 4.318], [-1.923, -5.552, 4.318], [-3.846, -8.883, 4.318], [-5.77, -5.552, 4.318], [0.0, -2.221, 4.318], [-3.846, -2.221, 4.318], [-5.77, -7.773, 5.104], [0.0, -4.442, 5.104], [-1.923, -7.773, 5.104], [-3.846, -4.442, 5.104], [-5.77, -1.11, 5.104], [-1.923, -1.11, 5.104], [-5.778, -1.124, 7.426], [-1.997, -7.759, 7.445], [-1.898, -1.053, 7.444], [-3.788, -4.484, 7.428], [0.058, -4.407, 7.532], [-5.889, -7.772, 7.537], [-1.907, -3.274, 8.15], [-1.95, -9.986, 8.158], [-3.923, -6.704, 8.27], [-7.665, -0.01, 8.323], [-5.618, -3.333, 8.312], [-0.178, -6.593, 8.378], [-4.577, -0.01, 10.412], [-4.58, -3.682, 10.52], [-3.718, -6.959, 10.619], [-2.13, -3.081, 10.461], [-1.142, -6.342, 10.678], [-0.27, -9.757, 10.818], [-5.234, -9.342, 10.825], [-5.968, -1.836, 11.079], [-5.971, -5.602, 11.138], [-0.306, -4.127, 11.58], [0.543, -7.751, 11.605], [-0.758, -1.378, 11.692], [-2.901, -4.969, 12.183], [-3.47, -1.654, 12.238], [-2.113, -8.309, 12.282], [-5.687, -3.78, 12.992], [-4.958, -7.175, 13.001], [-6.259, -0.516, 13.193], [0.028, -5.998, 13.407], [0.654, -9.461, 13.491], [-0.655, -2.759, 13.734], [-2.43, -6.641, 14.6], [-3.158, -3.357, 14.595], [-3.719, -0.031, 14.658], [-4.815, -5.448, 15.336], [-4.159, -8.735, 15.362], [-5.492, -2.114, 15.404], [0.976, -7.571, 15.564], [-0.307, -0.873, 15.713], [0.354, -4.302, 15.705], [-4.08, -1.818, 17.812], [-2.8, -8.478, 17.803], [-3.446, -5.16, 17.791], [-6.613, -0.61, 18.125], [-5.352, -7.281, 18.062], [-5.971, -3.953, 18.112], [0.572, -9.374, 18.705], [-0.065, -6.056, 18.708], [-0.699, -2.718, 18.716], [-3.794, -0.01, 19.931], [-2.512, -6.681, 19.93], [-3.153, -3.354, 19.929], [-4.529, -8.836, 20.443], [-5.17, -5.513, 20.429], [-5.808, -2.172, 20.452], [-0.786, -1.007, 20.934], [0.494, -7.678, 20.937], [-0.148, -4.344, 20.931], [-3.225, -1.637, 22.175], [-1.941, -8.307, 22.189], [-2.584, -4.976, 22.178], [-5.635, -0.409, 22.827], [-4.361, -7.075, 22.79], [-5.001, -3.739, 22.784], [1.434, -9.205, 23.039], [0.79, -5.872, 23.022], [0.152, -2.541, 23.036]]}, "structure_relaxed_in_r2scan": {"lattice_angstrom": [[-7.693, 0.0, 0.0], [1.923, -9.993, 0.0], [-1.47, 2.054, 40.584]], "species": ["Sb", "Sb", "Sb", "Nb", "Nb", "Nb", "Sb", "Sb", "Sb", "Nb", "Nb", "Nb", "Nb", "Nb", "Nb", "Nb", "Nb", "Nb", "Si", "Si", "Si", "Si", "Si", "Si", "Si", "Si", "Si", "Si", "Nb", "Nb", "Si", "Si", "Si", "Si", "Si", "Si", "Si", "Si", "Si", "Si", "Si", "Si", "Si", "Si", "Si", "Si", "Si", "Si", "Si", "Si", "Si", "Si", "Si", "Si", "Si", "Si", "Si", "Si", "Si", "Si", "Si", "Si", "Si", "Si", "Si", "Si", "Si", "Si", "Si", "Si", "Si", "Si", "Si", "Si", "Si", "Si", "Si", "Si", "Si", "Si", "Si", "Si", "Si", "Si", "Si", "Si", "Si", "Si", "Si", "Si", "Si", "Si", "Si", "Si", "Si", "Si", "Si", "Si", "Si", "Si", "Si", "Si", "Si", "Si", "Si", "Si", "Si", "Si", "Nb", "Si", "Si", "Si", "Si", "Si", "Nb", "Nb", "Nb", "Nb", "Nb", "Nb", "Nb", "Nb", "Nb", "Sb", "Sb", "Sb", "Nb", "Nb", "Nb", "Sb", "Sb", "Sb", "Sb", "Sb", "Sb", "Nb", "Nb", "Nb", "Sb", "Sb", "Sb", "Nb", "Nb", "Nb", "Nb", "Nb", "Nb", "Nb", "Nb", "Nb", "Sb", "Sb", "Sb", "Nb", "Nb", "Nb", "Sb", "Sb", "Sb"], "cartesian_positions_angstrom": [[-2.283, -5.512, -15.319], [-1.631, -8.844, -15.339], [-2.917, -2.256, -15.264], [-4.157, -7.673, -15.136], [-5.444, -1.033, -15.103], [-4.833, -4.353, -15.098], [1.125, -6.475, -14.474], [1.777, -9.78, -14.478], [0.469, -3.158, -14.428], [-1.291, -6.944, -13.185], [-0.638, -10.348, -13.25], [-1.955, -3.814, -12.994], [-4.028, -5.965, -12.848], [-3.392, -9.321, -12.86], [-4.691, -2.501, -12.74], [0.976, -4.857, -12.116], [-5.979, -8.144, -12.095], [0.16, -1.516, -12.128], [-1.197, -8.631, -11.434], [-2.362, -1.95, -11.315], [-3.902, -4.128, -11.054], [-4.342, -0.653, -10.809], [-3.454, -7.684, -10.971], [0.125, -6.864, -10.593], [-0.665, -3.521, -10.642], [-6.01, -2.807, -10.489], [-5.244, -6.158, -10.444], [-4.82, -9.823, -10.414], [-2.101, -5.606, -10.185], [0.223, -9.957, -10.001], [-3.915, -0.071, -8.392], [-1.898, -3.326, -8.45], [-4.006, -6.605, -8.36], [-0.081, -6.644, -8.239], [-5.773, -3.247, -8.208], [-5.64, -9.966, -8.129], [-5.859, -5.484, -7.445], [-3.805, -2.23, -7.476], [-2.019, -5.506, -7.473], [-0.041, -8.865, -7.482], [-3.762, -8.784, -7.46], [-0.026, -2.225, -7.433], [0.0, -2.221, -5.104], [0.0, -8.883, -5.104], [-3.846, -2.221, -5.104], [-3.846, -8.883, -5.104], [-5.77, -5.552, -5.104], [-1.923, -5.552, -5.104], [-5.77, -1.11, -4.318], [-5.77, -7.773, -4.318], [-1.923, -1.11, -4.318], [-1.923, -7.773, -4.318], [-3.846, -4.442, -4.318], [0.0, -4.442, -4.318], [-5.77, -1.11, -1.963], [-5.77, -7.773, -1.963], [-1.923, -1.11, -1.963], [-1.923, -7.773, -1.963], [-3.846, -4.442, -1.963], [0.0, -4.442, -1.963], [-3.846, 0.0, -1.178], [-3.846, -6.662, -1.178], [0.0, 0.0, -1.178], [0.0, -6.662, -1.178], [-1.923, -3.331, -1.178], [-5.77, -3.331, -1.178], [-3.846, 0.0, 1.178], [-3.846, -6.662, 1.178], [0.0, 0.0, 1.178], [0.0, -6.662, 1.178], [-1.923, -3.331, 1.178], [-5.77, -3.331, 1.178], [0.0, -8.883, 1.963], [-1.923, -5.552, 1.963], [-3.846, -8.883, 1.963], [-5.77, -5.552, 1.963], [0.0, -2.221, 1.963], [-3.846, -2.221, 1.963], [0.0, -8.883, 4.318], [-1.923, -5.552, 4.318], [-3.846, -8.883, 4.318], [-5.77, -5.552, 4.318], [0.0, -2.221, 4.318], [-3.846, -2.221, 4.318], [-5.77, -7.773, 5.104], [0.0, -4.442, 5.104], [-1.923, -7.773, 5.104], [-3.846, -4.442, 5.104], [-5.77, -1.11, 5.104], [-1.923, -1.11, 5.104], [-5.791, -1.099, 7.428], [-1.988, -7.733, 7.45], [-1.913, -1.042, 7.437], [-3.825, -4.432, 7.437], [0.058, -4.382, 7.545], [-5.885, -7.735, 7.536], [-1.918, -3.262, 8.164], [-1.956, -9.966, 8.173], [-3.914, -6.659, 8.271], [-7.695, 0.026, 8.297], [-5.648, -3.284, 8.382], [-0.168, -6.565, 8.405], [-4.593, -0.098, 10.424], [-4.482, -3.675, 10.576], [-3.628, -6.874, 10.614], [-2.109, -3.129, 10.49], [-1.123, -6.354, 10.689], [-0.328, -9.768, 10.824], [-5.219, -9.399, 10.78], [-6.082, -1.924, 11.056], [-5.846, -5.579, 11.113], [-0.204, -4.12, 11.479], [0.566, -7.78, 11.576], [-0.775, -1.366, 11.668], [-2.818, -4.964, 12.266], [-3.506, -1.692, 12.258], [-2.161, -8.345, 12.263], [-5.638, -3.787, 13.007], [-4.924, -7.193, 12.962], [-6.222, -0.524, 13.19], [0.03, -6.014, 13.325], [0.692, -9.473, 13.478], [-0.602, -2.779, 13.654], [-2.393, -6.672, 14.601], [-3.075, -3.345, 14.657], [-3.684, -0.029, 14.652], [-4.763, -5.451, 15.3], [-4.14, -8.757, 15.349], [-5.446, -2.137, 15.396], [1.024, -7.565, 15.528], [-0.27, -0.898, 15.672], [0.4, -4.317, 15.644], [-4.092, -1.828, 17.819], [-2.813, -8.491, 17.809], [-3.456, -5.175, 17.791], [-6.625, -0.628, 18.096], [-5.356, -7.302, 18.059], [-5.978, -3.967, 18.088], [0.565, -9.393, 18.672], [-0.074, -6.074, 18.672], [-0.706, -2.737, 18.677], [-3.804, -0.019, 19.926], [-2.528, -6.691, 19.934], [-3.162, -3.365, 19.923], [-4.533, -8.851, 20.422], [-5.178, -5.528, 20.41], [-5.812, -2.196, 20.424], [-0.778, -1.028, 20.901], [0.494, -7.699, 20.901], [-0.143, -4.365, 20.896], [-3.227, -1.649, 22.159], [-1.94, -8.322, 22.179], [-2.584, -4.982, 22.162], [-5.643, -0.425, 22.763], [-4.364, -7.085, 22.741], [-5.0, -3.755, 22.757], [1.438, -9.221, 23.006], [0.793, -5.885, 22.995], [0.155, -2.561, 23.007]]}}, {"contact_face": "(110)", "contact_strains_percent": [3.2, -5.7], "area_angstrom2": 76.9, "formula": "Nb41Sb27Si87", "electron_barrier_eV": 0.32, "hole_barrier_eV": 0.79, "interface_energy_J_per_m2": 0.7, "rough_electron_barriers_at_the_semiconductors_upper_and_lower_faces_from_the_field_in_its_middle_eV": [0.42, 0.22], "depth_of_the_deepest_atom_whose_bonding_differs_from_the_bulks_angstrom": 3.9, "k_mesh": [4, 4, 1], "largest_force_eV_per_angstrom": 0.077, "relaxation_settled": true, "thickest_mixed_layer_angstrom": 1.3, "contact_atoms": 68, "contact_atoms_over_3.6_angstrom_from_the_semiconductors": 47, "structure_from_the_learned_potential": {"lattice_angstrom": [[-7.693, 0.0, 0.0], [1.923, -9.993, 0.0], [0.587, 1.726, 40.314]], "species": ["Sb", "Sb", "Sb", "Nb", "Nb", "Nb", "Sb", "Sb", "Sb", "Nb", "Nb", "Nb", "Nb", "Nb", "Nb", "Nb", "Nb", "Nb", "Si", "Si", "Si", "Si", "Si", "Si", "Si", "Si", "Si", "Si", "Nb", "Si", "Si", "Si", "Si", "Si", "Si", "Si", "Si", "Si", "Si", "Si", "Si", "Si", "Si", "Si", "Si", "Si", "Si", "Si", "Si", "Si", "Si", "Si", "Si", "Si", "Si", "Si", "Si", "Si", "Si", "Si", "Si", "Si", "Si", "Si", "Si", "Si", "Si", "Si", "Si", "Si", "Si", "Si", "Si", "Si", "Si", "Si", "Si", "Si", "Si", "Si", "Si", "Si", "Si", "Si", "Si", "Si", "Si", "Si", "Si", "Si", "Si", "Si", "Si", "Si", "Si", "Si", "Si", "Si", "Si", "Si", "Si", "Nb", "Si", "Si", "Si", "Si", "Si", "Sb", "Sb", "Sb", "Nb", "Nb", "Nb", "Nb", "Nb", "Nb", "Nb", "Nb", "Nb", "Sb", "Sb", "Sb", "Nb", "Nb", "Nb", "Sb", "Sb", "Sb", "Sb", "Sb", "Sb", "Nb", "Nb", "Nb", "Sb", "Sb", "Sb", "Nb", "Nb", "Nb", "Nb", "Nb", "Nb", "Nb", "Nb", "Nb", "Sb", "Sb", "Sb", "Nb", "Nb", "Nb", "Sb", "Sb", "Sb"], "cartesian_positions_angstrom": [[-0.029, -1.267, -15.403], [0.642, -4.622, -15.389], [1.255, -7.938, -15.36], [-5.195, -2.458, -15.093], [-4.526, -5.823, -15.097], [-3.894, -9.14, -15.06], [-2.799, -3.697, -14.532], [-2.119, -7.025, -14.512], [-3.448, -0.376, -14.397], [-0.372, -3.102, -13.344], [0.94, -9.775, -13.265], [0.331, -6.403, -13.2], [-5.327, -4.219, -12.804], [-4.678, -7.638, -12.776], [-5.981, -0.919, -12.645], [-2.434, -5.294, -12.171], [-1.848, -8.567, -12.163], [-3.216, -2.09, -12.16], [-0.697, -1.473, -11.395], [0.124, -4.531, -11.308], [0.631, -8.243, -11.32], [-5.749, -6.087, -11.022], [-5.178, -9.558, -10.738], [-5.431, -2.564, -10.733], [-0.877, -6.648, -10.538], [-3.358, -7.123, -10.539], [-4.182, -0.421, -10.485], [-1.709, -3.357, -10.464], [-3.986, -4.553, -9.958], [-5.762, -9.934, -8.389], [-5.768, -3.25, -8.36], [-0.072, -6.67, -8.299], [-3.784, -6.718, -8.216], [-3.908, -0.054, -8.209], [-1.923, -3.35, -8.124], [-5.791, -5.541, -7.581], [-0.024, -8.9, -7.524], [0.013, -2.158, -7.505], [-3.876, -8.924, -7.423], [-3.871, -2.238, -7.414], [-1.906, -5.566, -7.395], [0.0, -2.221, -5.104], [0.0, -8.883, -5.104], [-3.846, -2.221, -5.104], [-3.846, -8.883, -5.104], [-5.77, -5.552, -5.104], [-1.923, -5.552, -5.104], [-5.77, -1.11, -4.318], [-5.77, -7.773, -4.318], [-1.923, -1.11, -4.318], [-1.923, -7.773, -4.318], [-3.846, -4.442, -4.318], [0.0, -4.442, -4.318], [-5.77, -1.11, -1.963], [-5.77, -7.773, -1.963], [-1.923, -1.11, -1.963], [-1.923, -7.773, -1.963], [-3.846, -4.442, -1.963], [0.0, -4.442, -1.963], [-3.846, 0.0, -1.178], [-3.846, -6.662, -1.178], [0.0, 0.0, -1.178], [0.0, -6.662, -1.178], [-1.923, -3.331, -1.178], [-5.77, -3.331, -1.178], [-3.846, 0.0, 1.178], [-3.846, -6.662, 1.178], [0.0, 0.0, 1.178], [0.0, -6.662, 1.178], [-1.923, -3.331, 1.178], [-5.77, -3.331, 1.178], [0.0, -8.883, 1.963], [-1.923, -5.552, 1.963], [-3.846, -8.883, 1.963], [-5.77, -5.552, 1.963], [0.0, -2.221, 1.963], [-3.846, -2.221, 1.963], [0.0, -8.883, 4.318], [-1.923, -5.552, 4.318], [-3.846, -8.883, 4.318], [-5.77, -5.552, 4.318], [0.0, -2.221, 4.318], [-3.846, -2.221, 4.318], [-5.77, -7.773, 5.104], [0.0, -4.442, 5.104], [-1.923, -7.773, 5.104], [-3.846, -4.442, 5.104], [-5.77, -1.11, 5.104], [-1.923, -1.11, 5.104], [-5.711, -7.748, 7.389], [-5.747, -1.104, 7.397], [-0.058, -4.456, 7.462], [-3.859, -4.459, 7.497], [-1.963, -1.098, 7.522], [-1.831, -7.811, 7.558], [-5.718, -9.952, 8.153], [-5.827, -3.308, 8.188], [0.148, -6.633, 8.289], [-3.793, -6.734, 8.322], [-1.975, -3.325, 8.334], [-3.914, -0.074, 8.428], [-4.015, -4.533, 10.238], [-6.259, -6.141, 10.329], [-5.212, -9.559, 10.409], [-6.126, -2.931, 10.492], [-4.128, -7.298, 10.643], [-4.896, -0.737, 10.712], [-2.131, -2.069, 10.944], [-0.936, -8.529, 10.987], [-1.475, -5.388, 11.036], [-7.32, -1.388, 12.18], [1.548, -7.982, 12.221], [-6.704, -4.656, 12.29], [-3.397, -9.103, 12.654], [-4.617, -2.5, 12.679], [-4.024, -5.849, 12.772], [-2.659, -0.325, 13.134], [-1.975, -3.672, 13.181], [-1.318, -6.993, 13.295], [0.425, -3.015, 14.502], [1.096, -6.366, 14.531], [1.711, -9.715, 14.429], [-4.832, -4.245, 15.075], [-4.181, -7.616, 15.065], [-5.486, -0.93, 15.04], [-2.319, -5.461, 15.344], [-1.658, -8.837, 15.321], [-2.952, -2.131, 15.28], [-6.103, -4.528, 17.544], [-5.461, -7.865, 17.54], [-6.741, -1.2, 17.532], [-3.573, -5.734, 17.82], [-2.929, -9.068, 17.801], [-4.205, -2.399, 17.788], [-1.144, -6.969, 18.381], [-2.426, -0.303, 18.386], [-1.785, -3.631, 18.383], [-6.41, -6.334, 19.644], [-5.767, -9.669, 19.644], [-7.051, -2.999, 19.646], [-3.74, -7.499, 20.146], [-5.022, -0.835, 20.136], [-4.382, -4.166, 20.141], [-1.709, -5.341, 20.628], [-1.07, -8.667, 20.634], [-2.351, -2.005, 20.631], [0.721, -4.709, 21.885], [1.364, -8.038, 21.879], [0.079, -1.375, 21.888], [-4.549, -5.942, 22.482], [-3.9, -9.266, 22.466], [-5.185, -2.608, 22.46], [-2.019, -7.141, 22.756], [-3.301, -0.481, 22.749], [-2.661, -3.815, 22.737]]}, "structure_relaxed_in_r2scan": {"lattice_angstrom": [[-7.693, 0.0, 0.0], [1.923, -9.993, 0.0], [0.636, 1.722, 40.296]], "species": ["Sb", "Sb", "Sb", "Nb", "Nb", "Nb", "Sb", "Sb", "Sb", "Nb", "Nb", "Nb", "Nb", "Nb", "Nb", "Nb", "Nb", "Nb", "Si", "Si", "Si", "Si", "Si", "Si", "Si", "Si", "Si", "Si", "Nb", "Si", "Si", "Si", "Si", "Si", "Si", "Si", "Si", "Si", "Si", "Si", "Si", "Si", "Si", "Si", "Si", "Si", "Si", "Si", "Si", "Si", "Si", "Si", "Si", "Si", "Si", "Si", "Si", "Si", "Si", "Si", "Si", "Si", "Si", "Si", "Si", "Si", "Si", "Si", "Si", "Si", "Si", "Si", "Si", "Si", "Si", "Si", "Si", "Si", "Si", "Si", "Si", "Si", "Si", "Si", "Si", "Si", "Si", "Si", "Si", "Si", "Si", "Si", "Si", "Si", "Si", "Si", "Si", "Si", "Si", "Si", "Si", "Nb", "Si", "Si", "Si", "Si", "Si", "Sb", "Sb", "Sb", "Nb", "Nb", "Nb", "Nb", "Nb", "Nb", "Nb", "Nb", "Nb", "Sb", "Sb", "Sb", "Nb", "Nb", "Nb", "Sb", "Sb", "Sb", "Sb", "Sb", "Sb", "Nb", "Nb", "Nb", "Sb", "Sb", "Sb", "Nb", "Nb", "Nb", "Nb", "Nb", "Nb", "Nb", "Nb", "Nb", "Sb", "Sb", "Sb", "Nb", "Nb", "Nb", "Sb", "Sb", "Sb"], "cartesian_positions_angstrom": [[0.017, -1.248, -15.35], [0.668, -4.603, -15.336], [1.303, -7.933, -15.323], [-5.155, -2.44, -15.051], [-4.506, -5.803, -15.088], [-3.85, -9.122, -15.041], [-2.769, -3.683, -14.512], [-2.086, -6.993, -14.516], [-3.397, -0.351, -14.397], [-0.358, -3.093, -13.282], [0.992, -9.771, -13.177], [0.356, -6.416, -13.147], [-5.289, -4.209, -12.771], [-4.631, -7.626, -12.809], [-5.965, -0.925, -12.647], [-2.519, -5.304, -12.155], [-1.799, -8.544, -12.185], [-3.201, -2.059, -12.153], [-0.678, -1.433, -11.296], [0.151, -4.558, -11.3], [0.633, -8.238, -11.225], [-5.708, -6.123, -11.014], [-5.099, -9.492, -10.741], [-5.423, -2.572, -10.734], [-0.92, -6.631, -10.545], [-3.379, -7.222, -10.521], [-4.253, -0.359, -10.504], [-1.663, -3.371, -10.518], [-3.949, -4.538, -9.972], [-5.774, -9.934, -8.432], [-5.792, -3.259, -8.357], [-0.097, -6.662, -8.321], [-3.803, -6.75, -8.206], [-3.923, -0.059, -8.221], [-1.928, -3.367, -8.171], [-5.808, -5.545, -7.596], [-0.034, -8.896, -7.54], [-0.008, -2.155, -7.51], [-3.898, -8.945, -7.407], [-3.876, -2.251, -7.429], [-1.932, -5.572, -7.396], [0.0, -2.221, -5.104], [0.0, -8.883, -5.104], [-3.846, -2.221, -5.104], [-3.846, -8.883, -5.104], [-5.77, -5.552, -5.104], [-1.923, -5.552, -5.104], [-5.77, -1.11, -4.318], [-5.77, -7.773, -4.318], [-1.923, -1.11, -4.318], [-1.923, -7.773, -4.318], [-3.846, -4.442, -4.318], [0.0, -4.442, -4.318], [-5.77, -1.11, -1.963], [-5.77, -7.773, -1.963], [-1.923, -1.11, -1.963], [-1.923, -7.773, -1.963], [-3.846, -4.442, -1.963], [0.0, -4.442, -1.963], [-3.846, 0.0, -1.178], [-3.846, -6.662, -1.178], [0.0, 0.0, -1.178], [0.0, -6.662, -1.178], [-1.923, -3.331, -1.178], [-5.77, -3.331, -1.178], [-3.846, 0.0, 1.178], [-3.846, -6.662, 1.178], [0.0, 0.0, 1.178], [0.0, -6.662, 1.178], [-1.923, -3.331, 1.178], [-5.77, -3.331, 1.178], [0.0, -8.883, 1.963], [-1.923, -5.552, 1.963], [-3.846, -8.883, 1.963], [-5.77, -5.552, 1.963], [0.0, -2.221, 1.963], [-3.846, -2.221, 1.963], [0.0, -8.883, 4.318], [-1.923, -5.552, 4.318], [-3.846, -8.883, 4.318], [-5.77, -5.552, 4.318], [0.0, -2.221, 4.318], [-3.846, -2.221, 4.318], [-5.77, -7.773, 5.104], [0.0, -4.442, 5.104], [-1.923, -7.773, 5.104], [-3.846, -4.442, 5.104], [-5.77, -1.11, 5.104], [-1.923, -1.11, 5.104], [-5.704, -7.735, 7.398], [-5.734, -1.097, 7.397], [-0.044, -4.46, 7.467], [-3.849, -4.428, 7.482], [-1.954, -1.08, 7.528], [-1.831, -7.8, 7.544], [-5.7, -9.942, 8.17], [-5.826, -3.3, 8.204], [0.14, -6.635, 8.325], [-3.786, -6.716, 8.327], [-1.965, -3.31, 8.302], [-3.914, -0.045, 8.438], [-4.008, -4.54, 10.228], [-6.246, -6.138, 10.354], [-5.201, -9.588, 10.43], [-6.146, -2.967, 10.504], [-4.102, -7.288, 10.653], [-4.834, -0.719, 10.722], [-2.139, -2.105, 10.903], [-0.901, -8.511, 10.902], [-1.454, -5.382, 10.998], [-7.338, -1.423, 12.172], [1.574, -7.978, 12.227], [-6.704, -4.669, 12.332], [-3.408, -9.091, 12.659], [-4.617, -2.508, 12.687], [-4.025, -5.836, 12.762], [-2.691, -0.311, 13.085], [-1.977, -3.665, 13.177], [-1.321, -6.997, 13.254], [0.397, -3.03, 14.529], [1.084, -6.389, 14.538], [1.696, -9.73, 14.421], [-4.854, -4.248, 15.063], [-4.195, -7.622, 15.06], [-5.514, -0.937, 15.016], [-2.326, -5.461, 15.314], [-1.669, -8.835, 15.287], [-2.968, -2.121, 15.262], [-6.088, -4.529, 17.545], [-5.44, -7.872, 17.55], [-6.715, -1.198, 17.54], [-3.557, -5.733, 17.82], [-2.909, -9.069, 17.802], [-4.188, -2.403, 17.8], [-1.133, -6.968, 18.376], [-2.41, -0.303, 18.381], [-1.77, -3.626, 18.38], [-6.386, -6.338, 19.656], [-5.741, -9.678, 19.66], [-7.013, -3.004, 19.66], [-3.721, -7.503, 20.131], [-5.001, -0.84, 20.13], [-4.361, -4.171, 20.13], [-1.702, -5.333, 20.611], [-1.056, -8.664, 20.615], [-2.338, -1.999, 20.62], [0.734, -4.715, 21.892], [1.379, -8.041, 21.891], [0.095, -1.382, 21.903], [-4.529, -5.937, 22.46], [-3.888, -9.268, 22.435], [-5.174, -2.612, 22.442], [-1.998, -7.14, 22.73], [-3.283, -0.474, 22.734], [-2.638, -3.808, 22.72]]}}], "notes_on_the_results": {"notes": ["at electron barriers under 0.11 eV the Fermi level is inside r²SCAN's own conduction band, whose electrons may hold the barrier up", "in 1 of its 3 cells the two crystals have mixed, so the interface isn't abrupt: the barrier there is that of the mixed layer found, and not of the contact's own crystal and face, and the interface energy includes the heat of that reaction, as far as this thin cell and short search let it go", "the search could add or remove atoms at the chemical potentials given, as if from a reservoir, and the interface energy includes what that gained; had the two crystals been their only source, with pure elements left over, the same cells would give 0.97 J/m², or less if those elements reacted in turn"]}, "run_times": ["structure search with the learned potential PET-MAD, 3 runs (155 to 212 atoms): 619 to 1,103 s each on 16 vCPUs (AMD EPYC).", "r²SCAN relaxation in our DFT code, 3 runs (155 to 212 atoms): 150 to 403 s each on 16 vCPUs (AMD EPYC, Intel Xeon).", "r²SCAN single point in our DFT code (212 atoms): 295 s on 60 vCPUs (Intel Xeon).", "r²SCAN single point in our DFT code, 2 runs (155 to 159 atoms): 151 to 163 s each on 16 vCPUs (AMD EPYC)."]}